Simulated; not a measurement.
{"material": "amorphous SiO₂/largely crystalline HfO₂ with an oxide layer of 75% Zr and 25% Dy", "family": "dipole layers between amorphous silica and largely crystalline hafnia", "design": {"dopant": "Dy", "codopant": "Zr", "share": 75}, "added_cations_1e14_per_cm2": {"Dy": 1.81, "Zr": 5.44}, "method": "Learned potentials made this structure. NEP89 quenched the two films, and PET-MAD relaxed them, and then, with every mass set to 25 u, melted the middle of the stack at 5000 K, held it at 3200 K for 4.5 ps, cooled it to 1400 K in 9 ps and then to 100 K, and relaxed it. r²SCAN in our DFT code at 500 eV (PAW, Γ point, dipole correction) then relaxed it for up to 12 steps, towards 0.12 eV/Å. Atoms tagged 0 stayed where the potentials put them, and those tagged 2 moved as one body. The undoped stacks' and crystalline oxides' values were calculated beforehand in our DFT code, with the same PAW files. A threshold shift is the vacuum step of a blank, which is the same stack with a layer of HfO₂, less this stack's. The learned potential is poor for open 4f shells, so it melted Y in place of Dy, and only the DFT relaxation tells the two apart. There Dy is trivalent, with its 4f electrons held in the core, so their levels are left out of the gap.", "check_against_measurements": "This method missed its check: for six elements, differences between mean shifts were 0.32 V off, where 0.25 was allowed and predicting no change gives 0.44. That supports a large change's direction, and not its size. The other quantities are unchecked. Measured with Dy alone, in other stacks: about −0.25 V from a 1 nm cap, of which an unknown share reached the interface (Van Elshocht et al., Journal of Vacuum Science and Technology B 27, 209, 2009). No measured shift was compared for Zr.", "limits": "There is no silicon channel, gate metal or fixed charge, and the layer was put at the interface by hand. The potentials have no explicit long-range electrostatics. PET-MAD's energies favour large dipoles more than r²SCAN's do, so it probably exaggerates differences between layers. The slab's free faces can set its gap. The melt's height is fixed by an assumed volume for each oxide, which the added thickness mostly repeats.", "note": "This is one small glass. Its step scatters from glass to glass by 0.6 to 1.2 V, depending on the layer, so only the mean of many is a prediction. A state's shares are as our DFT code divides it among the atoms, and another division would give other shares.", "caution": "Some of these results are doubtful; see the notes after them.", "zero_of_the_shifts": "The blank only adds HfO₂ to HfO₂, which should shift nothing, yet its vacuum step lies 0.26 ± 0.05 V from that of the stack with no layer, for an unknown cause. So the zero of these shifts is unsure by about that much, and those from the blank were mostly more negative than the measured ones. This layer's mean shift is negative from the blank and positive from the stack with no layer, so the calculation doesn't show which way it moves a threshold.", "threshold_shift_of_all_cells_V": {"mean": -0.199, "standard_error": 0.063, "cells": 128, "mean_from_the_stack_with_no_layer": 0.065}, "r2SCAN": {"vacuum_step_hafnia_less_silica_eV": -1.219, "slab_gap_eV": 4.323, "highest_filled_state_shares": {"O": 0.96, "Si": 0.02, "Hf": 0.01, "Zr": 0.01, "Dy": 0.0}, "lowest_empty_state_shares": {"O": 0.43, "Si": 0.0, "Hf": 0.54, "Zr": 0.03, "Dy": 0.01}, "threshold_shift_V": 0.765, "largest_force_left_eV_per_angstrom": 0.096, "dopants": {"Dy": {"effective_coordination_number": 6.7, "oxygen_bond_angstrom": 2.345, "share_of_its_oxygens_on_Si": 0.15, "share_of_its_oxygens_on_Hf": 1.0}, "Zr": {"effective_coordination_number": 5.53, "oxygen_bond_angstrom": 2.099, "share_of_its_oxygens_on_Si": 0.25, "share_of_its_oxygens_on_Hf": 0.82}}, "Si_O_Si_bridges": 43, "oxygens_on_one_Si": 10, "O_O_bonds": 0}, "structure_from_the_learned_potentials": {"cell_angstrom": [10.5, 10.5, 29.0], "elements": "O O Si Si Si O O O Si O O Si O O Si O Si O Si Si O O O O O Si O Si O O O O Si O Si Si O O Si O O O O Si O O O O O O Si O O Si O O O O O O Si O Si O Si Si O O O Si Si O O O O O O O Hf O O Hf O Hf O Hf Hf O Hf O Hf Hf O O Hf O O O Hf O O O O O O Hf O O Hf O O Hf O O Hf O Hf O Hf O Hf Hf Hf O Hf O Hf O O O Hf O O O O O O O O O Hf O O Hf O Zr O O Zr O O O Zr O O O Dy O O O Dy O Zr Zr O Zr O", "tags": "11100011100110011011101000011110000000100010011110101111001111101011100022111121112122111221121122212221122111211111211112212211121212112211111211111111111111111111111", "positions_angstrom": [[4.003, 9.026, 9.962], [9.532, 0.28, 10.734], [0.989, 6.424, 10.78], [5.177, 0.056, 6.77], [10.236, 8.836, 7.156], [8.065, 0.122, 8.469], [3.451, 4.21, 11.849], [1.54, 0.247, 10.595], [6.022, 0.927, 12.455], [1.141, 4.42, 7.549], [4.697, 5.555, 5.589], [1.967, 3.636, 11.539], [7.585, 1.313, 12.528], [2.021, 5.082, 5.185], [1.091, 3.98, 5.983], [2.368, 7.231, 11.109], [3.932, 7.636, 10.803], [6.965, 6.523, 6.733], [8.942, 9.846, 9.574], [4.809, 5.024, 9.352], [1.024, 6.347, 9.17], [5.476, 10.496, 8.333], [8.131, 6.576, 9.186], [4.266, 1.364, 6.371], [8.49, 2.088, 6.74], [3.159, 6.142, 5.715], [2.283, 10.496, 5.399], [4.813, 10.424, 9.81], [1.021, 4.947, 11.43], [1.758, 2.758, 10.154], [4.78, 6.55, 9.923], [9.384, 10.019, 6.36], [2.674, 8.983, 5.913], [4.204, 9.258, 6.49], [2.622, 1.268, 6.383], [8.585, 3.684, 6.396], [8.774, 4.814, 7.577], [2.877, 6.382, 7.302], [2.256, 1.317, 9.587], [6.706, 0.15, 6.164], [2.934, 7.616, 5.031], [1.292, 8.655, 6.745], [0.044, 0.907, 12.997], [8.154, 0.487, 6.891], [1.854, 2.555, 5.805], [8.116, 8.74, 10.424], [3.221, 4.687, 9.185], [5.607, 10.471, 13.764], [5.557, 4.056, 10.412], [9.471, 7.399, 6.963], [5.011, 3.852, 11.93], [7.084, 4.106, 5.806], [7.57, 6.523, 11.814], [0.332, 0.016, 11.654], [5.81, 0.098, 11.072], [6.714, 7.114, 14.283], [10.009, 3.853, 5.55], [5.543, 4.683, 7.953], [4.627, 7.849, 12.242], [10.019, 7.006, 11.097], [8.467, 7.174, 10.645], [5.664, 4.988, 12.893], [0.861, 8.534, 13.865], [2.164, 1.002, 7.943], [6.996, 5.878, 13.185], [2.068, 5.464, 8.366], [9.709, 8.593, 16.905], [3.829, 1.204, 9.906], [5.219, 2.336, 12.432], [8.352, 6.4, 7.595], [6.032, 5.204, 6.479], [10.206, 9.215, 8.736], [9.543, 3.484, 22.324], [2.038, 10.344, 21.705], [8.057, 0.132, 19.971], [2.716, 3.325, 17.517], [10.234, 7.482, 14.467], [3.634, 6.073, 15.944], [3.48, 8.745, 22.154], [8.017, 3.564, 17.853], [4.563, 0.631, 19.938], [0.872, 9.918, 16.987], [10.122, 8.828, 23.969], [5.944, 3.913, 20.771], [2.068, 1.749, 23.63], [3.249, 1.708, 21.967], [4.083, 8.879, 13.813], [9.823, 4.966, 20.263], [8.429, 7.921, 15.402], [4.297, 3.526, 22.12], [8.855, 1.565, 22.12], [0.791, 0.254, 20.038], [3.298, 8.326, 20.114], [6.979, 4.9, 22.865], [6.132, 10.392, 20.925], [4.723, 0.653, 17.149], [9.934, 7.178, 22.083], [7.381, 7.891, 23.895], [6.105, 6.764, 22.944], [7.012, 8.776, 16.69], [10.048, 10.319, 21.829], [1.673, 3.7, 21.831], [2.149, 8.796, 23.784], [7.227, 2.324, 20.976], [4.947, 3.209, 19.265], [0.794, 7.071, 23.544], [1.892, 6.96, 21.845], [10.044, 1.896, 20.435], [8.958, 5.475, 18.328], [5.099, 5.855, 21.097], [2.061, 5.175, 23.853], [3.719, 1.83, 18.54], [9.754, 4.936, 16.432], [7.073, 1.959, 15.208], [8.649, 1.889, 18.81], [8.213, 7.33, 18.917], [8.888, 5.388, 22.085], [10.03, 0.346, 18.264], [1.062, 3.924, 19.846], [8.011, 4.89, 13.955], [1.617, 7.264, 19.555], [3.192, 5.321, 22.145], [0.68, 3.533, 23.525], [7.605, 0.686, 17.49], [8.551, 8.687, 22.49], [10.064, 1.568, 23.812], [6.295, 7.037, 19.816], [0.604, 5.954, 18.298], [0.378, 8.803, 19.717], [7.548, 10.481, 22.488], [3.707, 4.013, 15.892], [10.084, 5.358, 23.865], [2.045, 8.165, 17.52], [5.565, 8.536, 21.707], [7.598, 7.114, 21.49], [5.128, 6.994, 18.153], [4.11, 6.911, 23.205], [4.476, 0.168, 22.392], [7.672, 6.192, 16.577], [2.23, 0.123, 18.407], [0.532, 3.276, 16.401], [6.237, 9.08, 19.295], [2.243, 2.037, 20.105], [0.856, 10.418, 23.418], [0.521, 9.051, 12.371], [2.056, 1.354, 14.137], [0.928, 9.746, 14.961], [10.5, 3.047, 18.318], [6.295, 0.212, 15.909], [1.202, 1.359, 16.084], [5.722, 4.539, 15.967], [9.505, 2.691, 15.203], [8.26, 9.317, 18.337], [3.612, 2.381, 14.83], [4.662, 8.68, 15.751], [1.633, 2.757, 12.818], [4.128, 9.125, 18.144], [8.26, 9.872, 14.744], [2.272, 7.764, 14.117], [2.963, 10.36, 13.264], [1.389, 6.504, 16.033], [2.472, 5.328, 20.073], [7.803, 3.999, 15.747], [5.569, 6.692, 16.231], [1.739, 4.45, 15.348], [8.771, 1.172, 14.047], [7.198, 5.146, 19.745]]}, "structure_after_r2SCAN": {"cell_angstrom": [10.5, 10.5, 29.0], "elements": "O O Si Si Si O O O Si O O Si O O Si O Si O Si Si O O O O O Si O Si O O O O Si O Si Si O O Si O O O O Si O O O O O O Si O O Si O O O O O O Si O Si O Si Si O O O Si Si O O O O O O O Hf O O Hf O Hf O Hf Hf O Hf O Hf Hf O O Hf O O O Hf O O O O O O Hf O O Hf O O Hf O O Hf O Hf O Hf O Hf Hf Hf O Hf O Hf O O O Hf O O O O O O O O O Hf O O Hf O Zr O O Zr O O O Zr O O O Dy O O O Dy O Zr Zr O Zr O", "tags": "11100011100110011011101000011110000000100010011110101111001111101011100022111121112122111221121122212221122111211111211112212211121212112211111211111111111111111111111", "positions_angstrom": [[3.993, 9.134, 9.985], [9.596, 0.336, 10.697], [1.009, 6.487, 10.763], [5.177, 0.056, 6.77], [10.236, 8.836, 7.156], [8.065, 0.122, 8.469], [3.506, 4.321, 11.844], [1.612, 0.298, 10.542], [6.128, 1.07, 12.397], [1.141, 4.42, 7.549], [4.697, 5.555, 5.589], [2.024, 3.73, 11.542], [7.685, 1.492, 12.413], [2.021, 5.082, 5.185], [1.091, 3.98, 5.983], [2.388, 7.297, 11.072], [3.945, 7.713, 10.766], [6.965, 6.523, 6.733], [8.97, 9.884, 9.569], [4.814, 5.095, 9.335], [1.022, 6.36, 9.157], [5.476, 10.496, 8.333], [8.151, 6.621, 9.175], [4.266, 1.364, 6.371], [8.49, 2.088, 6.74], [3.159, 6.142, 5.715], [2.283, 10.496, 5.399], [4.833, 10.506, 9.811], [1.056, 5.021, 11.435], [1.792, 2.814, 10.184], [4.757, 6.646, 9.83], [9.384, 10.019, 6.36], [2.674, 8.983, 5.913], [4.204, 9.258, 6.49], [2.622, 1.268, 6.383], [8.585, 3.684, 6.396], [8.774, 4.814, 7.577], [2.877, 6.382, 7.302], [2.306, 1.394, 9.565], [6.706, 0.15, 6.164], [2.934, 7.616, 5.031], [1.292, 8.655, 6.745], [0.172, 1.025, 12.912], [8.154, 0.487, 6.891], [1.854, 2.555, 5.805], [8.138, 8.804, 10.436], [3.231, 4.71, 9.192], [5.78, 10.627, 13.727], [5.615, 4.202, 10.421], [9.471, 7.399, 6.963], [5.07, 3.979, 11.929], [7.084, 4.106, 5.806], [7.551, 6.605, 11.746], [0.413, 0.096, 11.596], [5.856, 0.198, 11.051], [6.77, 7.315, 14.206], [10.009, 3.853, 5.55], [5.543, 4.683, 7.953], [4.69, 7.896, 12.187], [10.042, 7.079, 11.09], [8.496, 7.239, 10.618], [5.711, 5.098, 12.924], [1.043, 8.698, 13.818], [2.164, 1.002, 7.943], [7.03, 6.038, 13.154], [2.068, 5.464, 8.366], [9.88, 8.876, 16.797], [3.884, 1.317, 9.867], [5.288, 2.457, 12.4], [8.352, 6.4, 7.595], [6.032, 5.204, 6.479], [10.206, 9.215, 8.736], [9.814, 3.753, 22.193], [2.308, 10.614, 21.575], [8.31, 0.368, 19.91], [2.893, 3.559, 17.423], [10.404, 7.685, 14.446], [3.794, 6.265, 15.893], [3.751, 9.014, 22.023], [8.219, 3.853, 17.758], [4.881, 1.219, 19.995], [1.061, 10.148, 16.924], [10.392, 9.097, 23.838], [6.174, 4.204, 20.537], [2.339, 2.019, 23.5], [3.52, 1.977, 21.837], [4.27, 9.01, 13.742], [10.054, 5.231, 20.132], [8.584, 8.174, 15.334], [4.568, 3.796, 21.989], [9.125, 1.834, 21.989], [1.049, 0.526, 19.917], [3.57, 8.613, 19.987], [7.249, 5.17, 22.734], [6.369, 10.659, 20.817], [4.954, 0.883, 17.109], [10.205, 7.447, 21.952], [7.651, 8.16, 23.764], [6.376, 7.034, 22.813], [7.206, 9.079, 16.583], [10.319, 10.589, 21.698], [1.943, 3.969, 21.7], [2.42, 9.065, 23.653], [7.634, 2.719, 20.637], [5.172, 3.615, 19.003], [1.065, 7.34, 23.413], [2.162, 7.229, 21.714], [10.331, 2.168, 20.331], [9.157, 5.785, 18.212], [5.352, 6.131, 20.967], [2.331, 5.444, 23.722], [3.955, 2.111, 18.442], [9.955, 5.187, 16.325], [7.228, 2.206, 15.095], [8.843, 2.212, 18.763], [8.414, 7.662, 18.799], [9.158, 5.657, 21.954], [10.246, 0.604, 18.195], [1.294, 4.163, 19.72], [8.123, 5.117, 13.893], [1.873, 7.531, 19.425], [3.462, 5.59, 22.014], [0.951, 3.802, 23.394], [7.808, 1.009, 17.423], [8.821, 8.957, 22.36], [10.334, 1.837, 23.681], [6.512, 7.372, 19.704], [0.786, 6.276, 18.175], [0.65, 9.07, 19.597], [7.818, 10.75, 22.357], [3.862, 4.205, 15.781], [10.355, 5.628, 23.734], [2.259, 8.395, 17.415], [5.835, 8.805, 21.576], [7.862, 7.395, 21.359], [5.346, 7.254, 18.059], [4.38, 7.18, 23.075], [4.746, 0.438, 22.261], [7.857, 6.454, 16.487], [2.495, 0.37, 18.299], [0.68, 3.495, 16.266], [6.389, 9.423, 19.158], [2.473, 2.31, 19.972], [1.126, 10.687, 23.287], [0.635, 9.151, 12.326], [2.223, 1.451, 14.09], [1.17, 9.93, 14.89], [10.694, 3.324, 18.199], [6.497, 0.486, 15.833], [1.33, 1.555, 16.011], [5.888, 4.737, 15.887], [9.647, 2.924, 15.099], [8.463, 9.641, 18.23], [3.757, 2.497, 14.816], [4.798, 8.852, 15.694], [1.718, 2.897, 12.863], [4.316, 9.332, 17.939], [8.45, 10.125, 14.632], [2.447, 7.92, 14.049], [3.161, 10.488, 13.168], [1.544, 6.698, 15.956], [2.691, 5.591, 19.931], [7.974, 4.217, 15.676], [5.718, 6.861, 16.152], [1.92, 4.654, 15.239], [8.914, 1.416, 13.91], [7.416, 5.484, 19.581]]}, "notes_on_the_results": {"known_limit": "Where our DFT code holds a lanthanide's 4f shell in the core, it uses pslibrary's PAW files with an added f projector. That projector was set by agreement with VASP, so a repeat in VASP isn't wholly independent. "}, "run_times": ["melt and quench of 2 cells with the learned potential PET-MAD, 64 runs (167 atoms): 2,020 to 5,222 s each on 4 vCPUs (AMD EPYC, Intel Xeon).", "r²SCAN relaxation in our DFT code, 128 runs (167 atoms): 122 to 805 s each on 16 vCPUs (AMD EPYC, Intel Xeon).", "HSE06 single point in our DFT code, 4 runs (167 atoms): 458 to 646 s each on 16 vCPUs (AMD EPYC)."]}